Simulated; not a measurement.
{"formula": "In4GeS4", "space_group": "Pa-3", "property": "Seebeck coefficient against doping and temperature", "of": {"carriers": "holes"}, "method": {"name": "Boltzmann equation at a constant relaxation time, on HSE06's bands without spin–orbit coupling, as our own script fitted them to its levels and r²SCAN's", "program": "The DFT code and BoltzTraP2 26.3.1", "known_error": "In our only tests with gaps over 1 eV in r²SCAN, on three oxides and TiCoSb, whose gaps reach 2.2 eV, it fell short of all 14 measured coefficients, typically by a third. Those tests were with spin–orbit coupling. Our checks add no k-points between the lines that a note describes, so a value can occasionally be off by several times what they show, above all where many bands cross near an edge, as in a supercell."}, "notes": ["Each mass is that of one parabolic band with as many holes and the same conductivity or Seebeck coefficient.", "While one sign of carrier conducts, the coefficient depends on how the relaxation time changes with energy, and not on its length. The second set of values has scattering in proportion to the density of states, which in doped crystals missed measurements by more, nearly always falling short, and sometimes had the wrong sign.", "The highest power factor is sought among the dopings of 10¹⁷ to 10²¹ per cm³ that give the coefficient the carriers' own sign, and leave the Fermi level within 0.5 eV of the gap.", "Doping only moves the Fermi level in the static crystal's bands, which is crude at 10²¹ per cm³. Phonon drag and polarons are left out, and whether the crystal can be so doped or so heated isn't calculated.", "The remaining notes are on the crystal's structure and ground state.", "The gap in r²SCAN is typically 20 to 30% too narrow, by our tests."], "caution": "Some of these results are doubtful; see the notes after them.", "structure": {"cell": {"a": 12.304}, "sites": [["In", "8c", 0.2237, 0.2237, 0.2237], ["In", "24d", 0.0355, 0.5603, 0.7256], ["Ge", "8c", 0.1009, 0.1009, 0.1009], ["S", "8c", 0.4234, 0.4234, 0.4234], ["S", "24d", 0.0771, 0.7464, 0.1691]], "relaxed_in": "r²SCAN", "starting_structure": "a measured one from the Crystallography Open Database"}, "values": {"net_doping_per_cm3": [1e+18, 1e+19, 1e+20, 1e+21], "seebeck_coefficient_microvolt_per_K": {"300 K": [616, 418, 225, 52], "600 K": [687, 488, 291, 99], "900 K": [723, 525, 327, 132]}, "seebeck_coefficient_with_scattering_by_density_of_states_microvolt_per_K": {"300 K": [573, 376, 186, 28], "600 K": [648, 450, 253, 63], "900 K": [686, 487, 289, 93]}, "conductivity_over_relaxation_time_1e18_per_ohm_m_s": {"300 K": [0.022, 0.22, 2.2, 20], "600 K": [0.019, 0.19, 1.9, 16], "900 K": [0.016, 0.16, 1.5, 13]}, "fermi_level_below_the_valence_band_top_eV": {"300 K": [-0.12, -0.06, 0.01, 0.13], "600 K": [-0.3, -0.18, -0.05, 0.11], "900 K": [-0.5, -0.32, -0.14, 0.08]}, "conductivity_mass_in_electron_masses": {"300 K": [1.3, 1.3, 1.3, 1.4], "600 K": [1.5, 1.5, 1.5, 1.8], "900 K": [1.8, 1.8, 1.8, 2.2]}, "seebeck_mass_in_electron_masses": {"300 K": [2.6, 2.6, 2.6, 1.8], "600 K": [2.2, 2.2, 2.2, 1.8], "900 K": [2.0, 2.0, 1.9, 1.7]}, "highest_power_factor_over_relaxation_time_1e10_W_per_m_K2_s": {"300 K": 13, "600 K": 22, "900 K": 25}, "doping_at_that_power_factor_per_cm3": {"300 K": 3e+20, "600 K": 4e+20, "900 K": 5e+20}, "seebeck_coefficient_at_that_power_factor_microvolt_per_K": {"300 K": 140, "600 K": 181, "900 K": 186}, "gap_of_these_bands_eV": 2.02}, "ground_state": {"method": "r²SCAN", "program": "dft", "energy_above_hull_meV_per_atom": 0, "magnetic_order": "none"}, "notes_on_the_results": {"notes": ["The bands are r²SCAN's, corrected by a fit to HSE06's own levels at 32 k-points. Near the edges the fit misses a point that is left out of it by about 5 meV, on average.", "The bands have a gap of 2.02 eV, against a gap of 1.62 eV in r²SCAN.", "These bands leave out spin–orbit coupling, which in so large a cell could need more than the 108 GiB of memory that we gave a run. It would change the coefficient wherever it splits or moves a band's edge. In the DFT code's r²SCAN, the bands have a gap of 1.58 eV with it, and a gap of 1.62 eV without.", "The sums count the calculated bands' states within 1.2 eV of the band edges, with BoltzTraP2's limit on the Fermi function's argument (fd._FD_XMAX) set to 60. For the second set, our script finds the mean squared velocity at each energy in bins of 0.005 meV, on up to eight randomly shifted k-meshes.", "BoltzTraP2 interpolated the bands from 113 k-points that symmetry leaves distinct, and misses further points near the edges by about 5 meV. The crystal's lattice planes lie up to 12.3 Å apart, so each k-point near a band edge was put on a line of 12 across the zone, at right angles to those planes. As a check, the sums were repeated with lines of half as many, with other random shifts. That changes the given tables of Seebeck coefficients and conductivities by 3% or less, with a coefficient's size taken as at least 86 μV/K and at most 500."]}, "run_times": {"this_property": ["r²SCAN single point with band energies, 5 runs (72 atoms, 2×2×2 k-mesh): from 11 s (bands at 2 k-points) to 2.0 min (bands at 33 k-points) on 16 vCPUs, summing to 4.0 min.", "Gaussian-process model of a hybrid's correction to the bands, 3 runs: 1 to 3 s each on 4 vCPUs, summing to 5 s.", "HSE06 single point with band energies, 5 runs (72 atoms, 4 k-points, bands at 6 k-points, light settings): 75 s to 3.0 min each on 32 vCPUs (Intel Xeon), summing to 9.3 min.", "r²SCAN single point with band energies, 2 runs (72 atoms, 2×2×2 k-mesh, bands at 30 k-points): 2.7 to 3.9 min each on 16 vCPUs (Intel Xeon).", "BoltzTraP2, band interpolation and Boltzmann transport, 2 runs (72 atoms, 32 bands): 12 s (97 irreducible k-points) and 17 s (113 irreducible k-points) on 4 vCPUs (Intel Xeon).", "Together these used 7.9 vCPU-hours."]}}